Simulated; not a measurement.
{"formula": "MgZnSe2", "space_group": "Pna2_1", "property": "point defect", "of": {"defect": "N on Se's site", "site": ["Se", "4a", 0.0743, 0.6182, 0.3691]}, "method": {"name": "r²SCAN+rVV10 supercell at one k-point, searched from several starting structures in PBEsol, corrected for its size, and set against HSE06's band edges", "program": "VASP 6.6.1, with our DFT code for the band edges and the permittivity, and pydefect 0.10.1 for the correction", "known_error": "Twenty-four acceptors' levels were 0.26 eV from measured ones on average, and mostly too deep; formation energies were 0.5 eV off for Schottky and Frenkel pairs, nearly all in halides, and a like calculation of neutral oxygen vacancies was 0.8 eV off."}, "notes": ["Charges from +3 to −1 were calculated, in a supercell of 48 atoms whose images lie 9.7 Å apart. There, at one mean-value k-point, away from Γ, VASP relaxed 17 defect structures with PBEsol, and then, with r²SCAN+rVV10, the best at each charge that the defect held. A relaxation stops, often at its first step in the second functional, once it is predicted to gain under 4 meV more in the first or 8 meV in the second, and that gain is counted. One that runs out of steps may have up to 50 meV left. The size correction (after Kumagai and Oba) uses a static permittivity of 7.7 to 8.1 by axis. Of two sites it is on the one that is lowest at a charge of −1, by 0.05 eV in PBEsol. Its other charges were started only there, and on another site its levels may differ.", "Only the nearest neighbours are listed, so longer bonds may be left out.", "The remaining notes are on the crystal's structure and ground state.", "The gap in r²SCAN+rVV10 is typically 20 to 30% too narrow, by our tests."], "caution": "Some of these results are doubtful; see the notes after them.", "structure": {"cell": {"a": 7.081, "b": 8.201, "c": 6.677}, "sites": [["Mg", "4a", 0.0867, 0.1235, 0], ["Zn", "4a", 0.0802, 0.6258, 0.0021], ["Se", "4a", 0.0743, 0.6182, 0.3691], ["Se", "4a", 0.0912, 0.1324, 0.3847]], "relaxed_in": "r²SCAN+rVV10", "starting_structure": "a calculated one from the Alexandria database"}, "values": {"stable_charges": null, "transition_levels": null, "formation_energy_with_fermi_level_at_valence_band_top_eV": null, "formation_energy_with_fermi_level_in_mid_gap_eV": null}, "ground_state": {"method": "r²SCAN+rVV10", "program": "our DFT code", "energy_above_hull_meV_per_atom": 24, "magnetic_order": "none"}, "notes_on_the_results": {"notes": ["The band edges are HSE06's, by our DFT code, 3.1 eV apart. Aligned by the mean electrostatic potential, HSE06's valence-band top lies 0.33 eV below r²SCAN+rVV10's, and its conduction-band bottom 0.14 eV above r²SCAN+rVV10's, whose gap is 2.65 eV with the supercell's settings. Unless it is said below, a deep level stays put while those edges move, so its depth changes by that edge's shift.", "The defect's levels aren't settled, since at a charge of +3 the whole cell rearranged. Started from the same rearrangement, the perfect supercell gains nothing that matters in PBEsol, so the rearrangement is the defect's own, and reaches too far for this cell.", "The study goes on without counting those runs of the defect, so none of the numbers below is settled. That leaves no calculated state at a charge of +3, though one there may be stable. It may lie far lower, so any formation energy below may be far too high, and any charge beyond those that were calculated is a guess. As the Fermi level rises through the gap, the defect's charge goes from 0 to −1. (0/−1) lies 0.57 eV above the valence-band top and 2.55 eV below the conduction-band bottom: its hole traps itself on a single N (one with 2 Mg and 2 Zn neighbours). That comes from the closed shell's own orbital, counted from the band edge, which avoids the self-interaction that spreads such a carrier. This level moves with that edge, so HSE06's shift is no part of its depth. In our tests a carrier that spreads this far over its neighbours came out 0.2 to 0.3 eV too deep in a cell of the usual size.", "At a charge of −1, it has 2 Zn at 1.96 Å and 2 Mg at 2.03 Å, where Se had 2 Zn at 2.45 Å and 2 Mg at 2.56 Å. At a charge of 0 the defect has the trapped hole. 32% of its orbital is on one N, with 21% in all on three Se nearby. The N's 2 bonds to Zn, of 1.96 Å, hardly change, and its 2 bonds to Mg, of 2.03 Å, lengthen by 0.08 Å.", "Formation energy, not settled: 1.56 eV with the Fermi level in mid-gap (2.55 eV at the valence-band top and −0.01 eV at the conduction-band bottom), under the conditions of growth that favour the defect most, with chemical potentials, counted from the elements at 0 K, of −1.03 eV for N and −1.66 eV for Se, in equilibrium with N₂ gas at 1000 K and 1 bar, elemental Zn and solid ZnSe from the Materials Project. Where the energy is below zero, the defect would form until it had moved the Fermi level. These energies put the crystal 24 meV per atom above its competing phases of other formulas, which is within the functional's error, so it is taken as level with them, which narrows the chemical potentials' range or fixes them.", "At a charge of 0 the defect can capture an electron from the conduction-band bottom, which frees 2.55 eV. Its luminescence isn't settled, since its levels aren't, so these numbers are only for information. The atoms then move, by 1.4 amu^½ Å in mass-weighted distance, and give 0.23 eV to phonons, so the emission peaks at 2.32 eV. Of that relaxation, 0.12 eV is the correction for the cell's size, mostly for the ions' polarisation beyond it. The motion and its forces are only those within the cell. By the forces that set off that motion, the phonons' mean energy is 43 meV, and so the Huang–Rhys factor is 5.4. That makes the band 0.24 eV wide at half its height in the cold, and 0.29 eV at 300 K. The two states' parabolas cross 5.8 eV up, which is the classical barrier to capture without light. Any error in HSE06's gap passes into these energies.", "At a charge of +3 at least one starting structure didn't settle, or rearranged the whole cell, and is left out.", "These further numbers aren't settled. A state at a charge of +3 isn't counted, since the whole cell rearranged. If it is counted, then by r²SCAN+rVV10's own states, at +3, +2, +1, 0 and −1, without the trapped one, (+3/0) lies 0.00 eV above the valence-band top. A carrier in a wide orbital is counted from its band edge there, and moves with it from r²SCAN to HSE06. The energy of so spread a hole depends on the cell. At its one k-point, the perfect crystal's highest filled level lies 0.18 eV below the valence-band top."]}, "run_times": {"this_property": ["Our DFT code, r²SCAN single point, 2 runs (16 atoms): 19 s (36 k-points) and 34 s (96 k-points) on 4 vCPUs (AMD EPYC).", "Our DFT code, r²SCAN single point with band energies (16 atoms, 36 k-points, bands at 72 k-points): 19 s on 16 vCPUs (AMD EPYC).", "Our DFT code, r²SCAN single point with band energies (16 atoms, 36 k-points, bands at 5 k-points): 22 s on 4 vCPUs (AMD EPYC).", "Our DFT code, HSE06 single point (16 atoms, 36 k-points): 2.2 min on 16 vCPUs (AMD EPYC).", "Our DFT code, r²SCAN single point with band energies (16 atoms, 54 k-points, bands at 4 k-points): 27 s on 4 vCPUs (AMD EPYC).", "Our DFT code, r²SCAN DFPT Γ-point phonons, permittivity and Born charges with their ground state (16 atoms, 48 k-points, further k-points of its own for the field's response): 2.1 min on 16 vCPUs (AMD EPYC).", "pydefect, finite-size charge corrections, 25 runs: 2 to 5 s each on 4 vCPUs, summing to 81 s.", "Its runs, timed or not, include those on the perfect crystal, and any on an element, but not those behind its hull of competing phases."]}}